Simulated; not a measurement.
{"formula": "W10O29", "space_group": "P2/m", "property": "relaxed structure and ground state", "method": {"name": "LDA", "program": "dft", "in_general": "The crystal is relaxed with density functional theory in a plane-wave PAW code, using LDA, the local density approximation, with spin. DFT starts from a learned potential's guess (PET-MAD or PET-OMat) where that lies near the starting structure, and from the starting structure too where the guess goes far. A few collinear magnetic orders are tried wherever a moment survives, and the relaxation keeps the starting symmetry unless such an order lowers it. All this is at 0 K, for perfectly ordered crystals, without zero-point energy, spin–orbit coupling, a Hubbard U or long-range dispersion forces.", "caveats": ["Its PAW files were made for PBE, and in tests two programs' LDA formation energies typically differed by 0.01 eV per atom, and by 0.02 in oxides."]}, "structure": {"cell": {"a": 11.987, "b": 3.76, "c": 23.463, "beta": 94.48}, "sites": [["W", "2m", 0.0174, 0, 0.8226], ["W", "2m", 0.1136, 0, 0.3301], ["W", "2m", 0.1445, 0, 0.9736], ["W", "2m", 0.1755, 0, 0.6186], ["W", "2m", 0.2352, 0, 0.4862], ["W", "2m", 0.2714, 0, 0.1242], ["W", "2m", 0.3084, 0, 0.7722], ["W", "2m", 0.3998, 0, 0.2765], ["W", "2m", 0.4363, 0, 0.9246], ["W", "2m", 0.4739, 0, 0.5677], ["O", "1a", 0, 0, 0], ["O", "1d", 0.5, 0, 0], ["O", "2m", 0.0336, 0, 0.6384], ["O", "2m", 0.051, 0, 0.2589], ["O", "2m", 0.0823, 0, 0.8956], ["O", "2m", 0.1231, 0, 0.5323], ["O", "2m", 0.1266, 0, 0.1538], ["O", "2m", 0.1614, 0, 0.791], ["O", "2m", 0.1724, 0, 0.4159], ["O", "2m", 0.2089, 0, 0.0505], ["O", "2m", 0.25, 0, 0.6871], ["O", "2m", 0.2599, 0, 0.3121], ["O", "2m", 0.2911, 0, 0.9484], ["O", "2m", 0.3188, 0, 0.5742], ["O", "2m", 0.3349, 0, 0.2059], ["O", "2m", 0.3699, 0, 0.8448], ["O", "2m", 0.4012, 0, 0.4798], ["O", "2m", 0.4179, 0, 0.1029], ["O", "2m", 0.4542, 0, 0.7426], ["O", "2m", 0.4673, 0, 0.3619], ["O", "2n", 0.0172, 0.5, 0.8177], ["O", "2n", 0.1144, 0.5, 0.3382], ["O", "2n", 0.1446, 0.5, 0.9731], ["O", "2n", 0.1781, 0.5, 0.6106], ["O", "2n", 0.2522, 0.5, 0.4892], ["O", "2n", 0.272, 0.5, 0.1284], ["O", "2n", 0.3071, 0.5, 0.7657], ["O", "2n", 0.4025, 0.5, 0.2845], ["O", "2n", 0.4363, 0.5, 0.9221], ["O", "2n", 0.4726, 0.5, 0.5617]], "relaxed_in": "LDA", "starting_structure": "a measured one from the Crystallography Open Database", "before_relaxation": {"space_group": "P2/m", "cell": {"a": 12.1, "b": 3.78, "c": 23.4, "beta": 95}, "sites": [["W", "2m", 0.019, 0, 0.822], ["W", "2m", 0.11, 0, 0.331], ["W", "2m", 0.147, 0, 0.974], ["W", "2m", 0.178, 0, 0.618], ["W", "2m", 0.24, 0, 0.483], ["W", "2m", 0.273, 0, 0.128], ["W", "2m", 0.308, 0, 0.771], ["W", "2m", 0.403, 0, 0.28], ["W", "2m", 0.437, 0, 0.923], ["W", "2m", 0.47, 0, 0.568], ["O", "1a", 0, 0, 0], ["O", "1d", 0.5, 0, 0], ["O", "2m", 0.034, 0, 0.643], ["O", "2m", 0.046, 0, 0.255], ["O", "2m", 0.083, 0, 0.898], ["O", "2m", 0.105, 0, 0.525], ["O", "2m", 0.127, 0, 0.153], ["O", "2m", 0.163, 0, 0.796], ["O", "2m", 0.175, 0, 0.407], ["O", "2m", 0.21, 0, 0.051], ["O", "2m", 0.243, 0, 0.694], ["O", "2m", 0.257, 0, 0.306], ["O", "2m", 0.292, 0, 0.948], ["O", "2m", 0.313, 0, 0.578], ["O", "2m", 0.338, 0, 0.204], ["O", "2m", 0.372, 0, 0.847], ["O", "2m", 0.4, 0, 0.474], ["O", "2m", 0.418, 0, 0.103], ["O", "2m", 0.452, 0, 0.745], ["O", "2m", 0.467, 0, 0.356], ["O", "2n", 0.019, 0.5, 0.822], ["O", "2n", 0.11, 0.5, 0.331], ["O", "2n", 0.147, 0.5, 0.974], ["O", "2n", 0.178, 0.5, 0.618], ["O", "2n", 0.24, 0.5, 0.483], ["O", "2n", 0.273, 0.5, 0.128], ["O", "2n", 0.308, 0.5, 0.771], ["O", "2n", 0.403, 0.5, 0.28], ["O", "2n", 0.437, 0.5, 0.923], ["O", "2n", 0.47, 0.5, 0.568]]}}, "values": {"volume_Å3_per_atom": 13.52, "density_g_per_cm3": 7.25, "formation_energy_eV_per_atom": -2.475, "band_gap_eV": 0.0, "magnetic_order": "none"}, "measured": ["Measured at an unlisted temperature: a = 12.100 Å, b = 3.780 Å, c = 23.400 Å and β = 95.00° (Arkiv foer Kemi 1, 513, 1949; COD 1538317). The relaxed volume is 1.1% smaller. In the measured cell, the relaxed fractional coordinates put every atom within 0.27 Å of its measured place."], "notes_on_the_results": {"notes": ["Relaxed W₁₀O₂₉: space group P2/m, 78 atoms in the primitive cell, 13.52 Å³ per atom, 7.25 g/cm³", "Neighbours: W1, W2, W3, W4, W6, W7, W8 and W9 have 6 O at 1.77 to 2.10 Å [WO₆ octahedron, uneven bonds, angles 73 to 101°]. W5 has 6 O at 1.76 to 2.22 Å [WO₆ octahedron, uneven bonds, angles 72 to 106°]. W10 has 6 O (5 at 1.74 to 1.94 and 1 at 2.18 Å) [WO₆ octahedron, uneven bonds, angles 74 to 106°]. O1, O2, O3, O5, O7, O8, O10, O12, O13, O16, O18, O19, O21, O22, O23, O24, O25, O26, O27, O28, O29 and O30 have 2 W at 1.80 to 1.98 Å (167 to 180° apart). O4, O9, O11, O15 and O20 have 2 W (1 at 1.74 to 1.78 and 1 at 2.00 to 2.10 Å) (170 to 179° apart). O6 has 2 W at 1.79 and 2.07 Å (114° apart). O14 and O17 have 3 W at 1.88 to 2.22 Å. The shortest W–W distance is 3.24 Å.", "DFT ends in this structure both from the starting structure and from a learned potential's guess.", "Formation energy: −2.475 eV per atom, from bcc W (space group Im-3m) and O₂ molecules.", "Magnetism: no moments. No lower state came from starting with parallel or opposed spins.", "Band gap (LDA): none, so it is a metal. Its Fermi level lies about 0.6 eV above a gap of about 0.7 eV, with 4 electrons between them for every 78 atoms. The density of states at the Fermi level, averaged over about 0.1 eV, is 0.10 per eV per atom."]}, "run_times": {"this_calculation": ["The learned potential PET-MAD, first guess at the structure, which DFT may not use (78 atoms): 38 s on 4 vCPUs (AMD EPYC).", "LDA single point, 32 runs: from 13 s (78 atoms, 20 k-points, light settings) to 2.6 min (156 atoms, 12 k-points, spin-polarised, light settings) on 16 vCPUs, summing to 20 min.", "LDA relaxation, 2 runs (78 atoms, 8 steps): 32 s (21 k-points) and 1.9 min (40 k-points) on 16 vCPUs (AMD EPYC).", "LDA single point with band energies (78 atoms, 48 k-points, bands at 98 k-points): 85 s on 16 vCPUs (AMD EPYC).", "Together these used 6.3 vCPU-hours."]}}